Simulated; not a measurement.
{"film": "amorphous In–Ga–Zn oxide (In:Ga:Zn = 3:2:1)", "defect": "an oxygen vacancy", "method": "Plane-wave PAW DFT in VASP 6.6.1, with the potentials In_d, Ga_d_GW, Zn, O and H, at 450 eV, in a periodic amorphous cell of about 72 metal atoms, made self-consistent at the one k-point (¼, ¼, ¼). Each run begins with a rough one in PBEsol, which in a charged cell gives a BRMIX warning, as it starts from neutral atoms. Every run is a single point at a structure that r²SCAN relaxed in our DFT code, in a cell that a learned potential had quenched. A defect's structure is a minimum from a search about one site. It needn't be the lowest there, nor its charge the stable one. The cell has one defect for about 100 O, and a uniform background cancels any charge. Its O are matched to the perfect film's by the least movement, which also names any vacant site, and a distance from the defect is from the nearest of that site and its H. r²SCAN and LAK are meta-GGAs, and HSE06 is a screened hybrid. A quadrupole coupling, as NMR sees it, is C_Q = eQV_zz/h, where V_zz is the largest principal value in size of the electric field gradient at the nucleus, with the atoms at rest and no spin. η is that tensor's asymmetry, from 0 to 1, and near 1 the sign of C_Q means little. Q is 2.85783 for ²H, −25.58 for ¹⁷O, 772 for ¹¹⁵In, 107 for ⁷¹Ga and 122 for ⁶⁷Zn, in mb (Pyykkö, Mol. Phys. 116, 1328, 2018), the last good to 8%. The cores are frozen, so their polarisation is left out. The atoms described are any H, any hydroxyl's O, the nearest metal to any H on metal and, where electrons are trapped, the nearby metal or pair of metals whose spheres gain most s electrons in r²SCAN. Beside an H, those must also match the metals that hold the electrons in our DFT code. If that leaves no O or no metal, the most changed one is added, which is that within 4 Å whose 1s level the defect moves most, up or down. In, Ga and Zn count as bonded to O within 2.65, 2.35 and 2.5 Å, and to H within 2.45, 2.2 and 2.25, and H to O within 1.3.", "film's_making": "The film is modelled by 8 cubic, periodic and stoichiometric cells of 174 atoms, with no surface and no hydrogen of their own. A learned potential cooled each from a melt, at 10 K/ps from 1,900 to 700 K, at no pressure. r²SCAN relaxed the cells to zero pressure, though a cube keeps a shear stress of about 1 GPa, and aged them: it put a vacancy (neutral, and +2) or a proton at each O, or a hydride beside each metal atom, relaxed, undid that and relaxed again, and kept any form that was over 0.04 eV lower with no O–O or metal–metal bond. A wider search can still find lower ones. A sputtered or ALD film isn't made so, and its structure may differ.", "known_errors": "Against PySCF's r²SCAN with all electrons in 11 small molecules, the gradients at In, Ga and Zn were on average 10 to 12% too small with the usual potentials, and 2 to 4% with semicore ones, which free the next s and p shells. With either they were about 4% too small at O, and 3% too large at H. In four cells of amorphous InGaZnO₄, semicore potentials raised In's by 10%, Ga's by 9% and Zn's by 4%. No value here is corrected for that. In five defects' cells with the usual potentials, a cutoff of 600 eV or four k-points moved an element's in r²SCAN by under 1% on average. No larger cell was tried, and no second code has repeated a film.", "lab_check": "Against seven measured couplings of Zn, Ga and O in crystalline oxides and hydroxides, r²SCAN's median miss was 20%, which misses our bar of 15%, LAK's 20% and HSE06's 18%. r²SCAN's were 20 to 26% too small at three Ga, 43% at the one Zn, and up to 17% too large at three O. With semicore potentials, which we tried afterwards, its median miss was 18%. We found none at In or H, or in a film.", "series": "Quadrupole couplings: oxygen vacancies in amorphous In–Ga–Zn oxide (In:Ga:Zn = 3:2:1)", "cell": {"name": "cell 1, site 154, from a later search", "atoms_with_no_defect": "In36 Ga24 Zn12 O102", "side_Å": 13.07, "film's_density_g/cm³": 6.15}, "charge": "+2", "metals_about_the_vacant_site_in_the_perfect_film": "InGa2Zn", "atoms_within_4_Å_of_the_defect_or_described_below,_by_their_numbers_in_this_cell,_xyz_in_Å": "the vacant site: 0.00 0.00 0.00; In 34: -0.16 1.69 -1.50; O 101: -0.87 -1.57 -1.48; O 169: 1.48 0.71 1.80; Zn 61: -2.13 -1.19 -0.16; O 80: -0.64 2.34 0.64; O 158: -2.42 0.38 0.92; O 105: 0.94 -2.31 0.89; Ga 46: 0.68 -2.40 -0.89; Ga 43: -0.39 1.25 2.33; O 160: 1.88 1.74 -1.03; Ga 38: 2.61 1.62 0.64; Ga 40: -2.49 2.08 0.24; In 21: 2.38 -1.23 1.88; O 106: 1.76 -1.74 -2.22; O 124: 3.29 -0.60 0.01; O 144: -1.85 -2.40 1.45; O 108: 0.01 0.91 -3.31; O 135: -2.34 1.99 -1.60; O 95: -0.34 -0.20 3.49", "nuclei": [{"nucleus": "¹⁷O of atom 101", "is": "the most changed O within 4 Å", "neighbours_(and_how_many_O_each_metal_has)": "Ga at 1.85 Å (4 O), Zn at 1.86 Å (4 O), In at 2.06 Å (5 O)", "from_the_defect_Å": 2.32, "in_the_perfect_film": "Ga at 1.84 Å (4 O), Zn at 1.89 Å (5 O), In at 2.00 Å (5 O)", "moved_from_there_Å": 0.41, "in_the_perfect_film_in_r²SCAN": {"C_Q_MHz": 5.44, "η": 0.22}, "C_Q_MHz": {"r²SCAN": 4.96, "LAK": 4.63, "HSE06": 5.19}, "η": {"r²SCAN": 0.34, "LAK": 0.32, "HSE06": 0.34}}, {"nucleus": "¹¹⁵In of atom 34", "is": "the most changed metal within 4 Å", "neighbours": "O at 1.98, 2.09, 2.12, 2.20 and 2.29 Å; nearest metal Ga at 2.93 Å", "from_the_defect_Å": 2.26, "in_the_perfect_film": "O at 2.00, 2.12, 2.13, 2.14, 2.37 and 2.41 Å; nearest metal Ga at 2.97 Å", "moved_from_there_Å": 0.2, "in_the_perfect_film_in_r²SCAN": {"C_Q_MHz": 161, "η": 0.95}, "C_Q_MHz": {"r²SCAN": 307, "LAK": 303, "HSE06": 329}, "η": {"r²SCAN": 0.58, "LAK": 0.59, "HSE06": 0.57}}], "other_atoms_within_4_Å": {"columns": "the atom (and its neighbours), its distance from the defect in Å, C_Q in MHz in the perfect film in r²SCAN, the same here in r²SCAN, LAK and HSE06, and η here in r²SCAN", "rows": ["O 169 (InGa2) 2.44 3.81 4.86 4.52 5.10 0.34", "Zn 61 (4 O, was 5 O) 2.44 -24.6 -22.9 -23.0 -24.0 0.75", "O 80 (In2Ga2) 2.51 3.61 -1.69 -1.64 -1.72 0.39", "O 158 (InGaZn) 2.61 3.60 2.74 2.56 2.89 0.27", "O 105 (In2Ga) 2.65 4.99 5.23 4.80 5.51 0.41", "Ga 46 (4 O) 2.65 17.7 -21.4 -21.4 -22.4 0.76", "Ga 43 (5 O, was 4 O) 2.67 -24.4 20.5 20.8 21.2 0.85", "O 160 (In2Ga) 2.76 5.49 5.81 5.45 6.04 0.28", "Ga 38 (4 O) 3.14 23.2 23.5 24.0 24.4 0.53", "Ga 40 (4 O) 3.25 -19.2 -18.8 -18.9 -19.7 0.93", "In 21 (5 O) 3.27 324 288 283 302 0.26", "O 106 (In2Ga2) 3.33 -3.11 3.69 3.50 3.82 0.92", "O 124 (In2Ga) 3.35 -2.88 -3.32 -3.13 -3.47 0.43", "O 144 (InGaZn2) 3.36 -2.20 -2.57 -2.49 -2.65 0.33", "O 108 (In3) 3.43 5.18 5.30 4.86 5.60 0.47", "O 135 (In2Ga, was In2Ga2) 3.47 3.11 4.28 3.94 4.54 0.81", "O 95 (InGaZn) 3.52 5.62 5.60 5.35 5.81 0.13"]}, "run_times": ["r²SCAN ground state, with core levels and field gradients, in VASP, 2 runs (173 to 174 atoms): 734 to 779 s each on 16 vCPUs (AMD EPYC, Intel Xeon).", "LAK ground state, with core levels and field gradients, in VASP (173 atoms): 902 s on 16 vCPUs (Intel Xeon).", "HSE06 ground state, with core levels and field gradients, in VASP (173 atoms): 3,023 s on 16 vCPUs (AMD EPYC)."]}